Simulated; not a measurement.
{"formula": "Cu2MgSnS4", "space_group": "I-42m", "property": "spin–orbit splittings at the band edges", "method": {"name": "r²SCAN with spin–orbit coupling", "program": "dft", "known_error": "In our tests on 11 semiconductors with no atom heavier than tellurium, r²SCAN's split-off energies were typically 5% under the measured ones (in Carrier and Wei, arXiv:cond-mat/0403409), while its gaps are usually too narrow, and its spin splittings have had only one test against measurement (Sakano et al., arXiv:1205.3005)."}, "notes": ["The bands, and so the gap, were made self-consistent with spin–orbit coupling, with no atom moved.", "The remaining notes are on the crystal's structure and ground state.", "r²SCAN puts Cu's and Ag's filled d levels too high, so such a compound's gap is typically 0.6 to 1.1 eV too narrow, and can close."], "caution": "Some of these results are doubtful; see the notes after them.", "structure": {"cell": {"a": 5.523, "c": 10.811}, "sites": [["Cu", "4d", 0, 0.5, 0.25], ["Mg", "2a", 0, 0, 0], ["Sn", "2b", 0, 0, 0.5], ["S", "8i", 0.2484, 0.2484, 0.3641]], "relaxed_in": "r²SCAN", "starting_structure": "a calculated one, made by putting other elements into a structure from the Materials Project or the Crystallography Open Database and relaxing it with the learned potential PET-OMat"}, "values": {"r²SCAN_gap_without_the_coupling_eV": 0.62, "r²SCAN_gap_with_the_coupling_eV": 0.6, "valence_top_at": "Γ", "conduction_bottom_at": "Γ", "valence_spin_splitting_meV": 1, "valence_spin_splitting_coefficient_α_eV_Å": 0.1, "conduction_spin_splitting_meV": 0, "conduction_spin_splitting_coefficient_α_eV_Å": 0.11}, "measured": ["Measured: band gap 1.6 eV."], "ground_state": {"method": "r²SCAN", "program": "dft", "energy_above_hull_meV_per_atom": 19, "magnetic_order": "none"}, "notes_on_the_results": {"notes": ["r²SCAN's gap with the coupling, 0.60 eV, is well under HSE06's with spin–orbit coupling, 1.47, which can make the spin splittings many times too large.", "Without the coupling, the valence edge at Γ has three levels within 124 meV. With it, the second pair of levels there lies 45 meV lower than the first, and the third 151 meV lower. The closest fit to one threefold level has a split-off energy of 59 meV, with the reverse of the coupling's sign in p orbitals. That doesn't count as a value, since unrelated levels can fit an energy so far under their spread by chance.", "Without the coupling, the conduction edge isn't a threefold level that lies clear of the other bands, so it gets no split-off energy.", "Spins at the valence edge: the band's two branches lie 1.1 meV apart. The edge lies 0.007 Å⁻¹ from Γ, where time reversal makes them meet, and under 1 meV higher than the band there. Near Γ they part by 2αk, with a linear coefficient α of 0.10 eV Å across [0 0 1] and next to nothing along it. The two branches carry next to no spin. What they have is about 2% of a full spin, and its share on one axis, 50%, doesn't count.", "Spins at the conduction edge: the band's two branches lie within 1 meV of each other. Near Γ they part by 2αk, with a linear coefficient α of 0.11 eV Å across [0 0 1] and next to nothing along it. The spins turn the opposite way to k as k goes round the point, in Dresselhaus's pattern. Their component along any one axis makes up at most 50% of their squared length, with each direction of k weighted by its splitting squared."]}, "run_times": {"this_property": ["r²SCAN+SOC single point with band energies (8 atoms, 5×5×5 k-mesh, with a search for the band edges): 58 s on 16 vCPUs (Intel Xeon)."]}}